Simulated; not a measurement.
{"formula": "MgHfO3", "space_group": "Pnma", "property": "phonon spectrum", "method": {"name": "harmonic phonons by finite displacements in r²SCAN", "program": "Our DFT code for the forces and phonopy 4.13 for the interpolation, with our own scripts for the force constants and sums", "known_error": "In our tests of r²SCAN, 11 of 136 crystals with a measured structure had an imaginary mode, and in 7 crystals whose lowest mode was at 20i to 73i cm⁻¹, VASP's lay within 9 cm⁻¹ of it."}, "notes": ["The force constants are from frozen waves at 8 distinct wavevectors, on a superlattice that is at least 10 Å across.", "The LO–TO splitting is from Born charges and ε∞ found by perturbation theory in our DFT code with r²SCAN.", "The zone's boundary is listed only where a wave doubles the cell.", "The dispersion's lines are in the reciprocal axes of the conventional cell, and run from Γ up to the wave that doubles the primitive cell. A point with * is interpolated, which is least sure for the lowest branches, and can make a real mode imaginary. At ζ = 0 the longitudinal modes have their shift for that direction.", "A negative frequency is an imaginary one.", "Wavevectors q are in the reciprocal axes of the conventional cell.", "The values leave out spin–orbit coupling.", "The remaining notes are on the crystal's structure and ground state.", "The gap in r²SCAN is typically 20 to 30% too narrow, by our tests."], "caution": "Some of these results are doubtful; see the notes after them.", "structure": {"cell": {"a": 5.463, "b": 7.788, "c": 5.299}, "sites": [["Mg", "4c", 0.0385, 0.25, 0.4973], ["Hf", "4a", 0, 0, 0], ["O", "4c", 0.4188, 0.25, 0.3683], ["O", "8d", 0.1745, 0.5705, 0.3308]], "relaxed_in": "r²SCAN", "starting_structure": "a guess, made by putting other elements into another crystal's structure, and relaxing or resizing it with learned potentials"}, "values": {"has_imaginary_modes": true, "most_imaginary_frequency_cm-1": -132, "most_imaginary_at": "Γ", "highest_frequency_cm-1": 769, "optical_frequencies_at_gamma_cm-1": [-132, 48, 78, 98, 112, 116, 118, 136, 165, 168, 170, 191, 195, 201, 202, 211, 224, 249, 257, 258, 260, 268, 283, 289, 307, 307, 313, 328, 372, 373, 385, 387, 391, 400, 411, 415, 443, 447, 466, 470, 477, 484, 484, 507, 507, 520, 521, 547, 551, 554, 564, 571, 586, 600, 719, 765, 769], "frequencies_at_zone_boundary_cm-1": {"q = (1/2, 0, 1/2)": [-82, -82, 92, 92, 93, 93, 108, 108, 115, 115, 129, 129, 163, 163, 182, 182, 200, 200, 239, 239, 263, 263, 279, 279, 291, 291, 313, 313, 314, 314, 353, 353, 367, 367, 399, 399, 422, 422, 452, 452, 452, 452, 467, 467, 484, 484, 504, 504, 529, 529, 543, 543, 555, 555, 568, 568, 747, 747, 759, 759], "q = (1/2, 0, 0)": [-81, -81, 80, 80, 91, 91, 129, 129, 134, 134, 146, 146, 154, 154, 180, 180, 198, 198, 217, 217, 246, 246, 279, 279, 296, 296, 337, 337, 343, 343, 348, 348, 369, 369, 391, 391, 414, 414, 436, 436, 455, 455, 480, 480, 504, 504, 513, 513, 546, 546, 549, 549, 561, 561, 580, 580, 742, 742, 758, 758], "q = (0, 0, 1/2)": [32, 32, 81, 81, 88, 88, 90, 90, 129, 129, 141, 141, 162, 162, 181, 181, 191, 191, 228, 228, 256, 256, 272, 272, 295, 295, 302, 302, 325, 325, 353, 353, 361, 361, 410, 410, 411, 411, 445, 445, 446, 446, 458, 458, 512, 512, 529, 529, 540, 540, 555, 555, 559, 559, 569, 569, 745, 745, 754, 754], "q = (0, 1/2, 0)": [40, 40, 70, 70, 82, 82, 123, 123, 127, 127, 137, 137, 147, 147, 195, 195, 206, 206, 223, 223, 244, 244, 254, 254, 291, 291, 298, 298, 320, 320, 341, 341, 378, 378, 400, 400, 428, 428, 433, 433, 464, 464, 470, 470, 507, 507, 520, 520, 534, 534, 539, 539, 564, 564, 593, 593, 715, 715, 767, 767], "q = (0, 1/2, 1/2)": [48, 48, 79, 79, 96, 96, 126, 126, 128, 128, 132, 132, 156, 156, 173, 173, 182, 182, 223, 223, 262, 262, 278, 278, 291, 291, 303, 303, 330, 330, 338, 338, 369, 369, 404, 404, 426, 426, 439, 439, 460, 460, 465, 465, 514, 514, 526, 526, 544, 544, 556, 556, 558, 558, 566, 566, 745, 745, 750, 750], "q = (1/2, 1/2, 0)": [79, 79, 79, 79, 107, 107, 107, 107, 129, 129, 129, 129, 169, 169, 169, 169, 207, 207, 207, 207, 263, 263, 263, 263, 319, 319, 319, 319, 342, 342, 342, 342, 374, 374, 374, 374, 442, 442, 442, 442, 462, 462, 462, 462, 518, 518, 518, 518, 546, 546, 546, 546, 569, 569, 569, 569, 748, 748, 748, 748], "q = (1/2, 1/2, 1/2)": [91, 91, 91, 91, 101, 101, 101, 101, 115, 115, 115, 115, 166, 166, 166, 166, 211, 211, 211, 211, 266, 266, 266, 266, 316, 316, 316, 316, 339, 339, 339, 339, 375, 375, 375, 375, 443, 443, 443, 443, 458, 458, 458, 458, 504, 504, 504, 504, 537, 537, 537, 537, 557, 557, 557, 557, 752, 752, 752, 752]}, "dispersion_cm-1": {"(ζ, 0, 0)": {"ζ = 0": [-132, 0, 0, 0, 71, 78, 98, 112, 116, 118, 136, 165, 168, 172, 191, 195, 201, 205, 211, 224, 249, 258, 260, 268, 269, 283, 307, 307, 313, 328, 372, 372, 373, 385, 387, 391, 400, 411, 443, 447, 458, 466, 470, 477, 484, 484, 507, 507, 520, 547, 551, 554, 564, 571, 586, 600, 719, 753, 765, 769], "ζ = 1/4*": [-87, 38, 49, 51, 78, 92, 100, 100, 106, 126, 155, 156, 158, 164, 177, 188, 195, 203, 211, 232, 247, 260, 266, 276, 281, 296, 317, 321, 324, 326, 360, 364, 373, 382, 392, 395, 405, 413, 436, 440, 443, 473, 477, 480, 493, 505, 507, 513, 520, 546, 547, 551, 565, 571, 578, 595, 720, 754, 763, 765], "ζ = 1/2": [-81, -81, 80, 80, 91, 91, 129, 129, 134, 134, 146, 146, 154, 154, 180, 180, 198, 198, 217, 217, 246, 246, 279, 279, 296, 296, 337, 337, 343, 343, 348, 348, 369, 369, 391, 391, 414, 414, 436, 436, 455, 455, 480, 480, 504, 504, 513, 513, 546, 546, 549, 549, 561, 561, 580, 580, 742, 742, 758, 758]}, "(0, ζ, 0)": {"ζ = 0": [0, 0, 0, 15, 48, 78, 98, 116, 118, 126, 136, 165, 170, 191, 195, 201, 202, 211, 215, 224, 249, 257, 258, 260, 283, 284, 289, 307, 307, 313, 328, 372, 373, 385, 387, 400, 411, 415, 443, 447, 466, 470, 477, 477, 484, 489, 507, 507, 521, 547, 551, 554, 564, 571, 586, 600, 711, 719, 765, 769], "ζ = 1/4*": [29, 32, 38, 55, 69, 80, 112, 113, 114, 128, 134, 158, 159, 182, 191, 200, 203, 205, 214, 223, 246, 251, 258, 258, 284, 290, 303, 304, 306, 318, 326, 363, 373, 383, 396, 400, 410, 419, 445, 452, 453, 467, 475, 478, 486, 495, 517, 518, 519, 544, 548, 553, 556, 570, 589, 598, 712, 718, 766, 769], "ζ = 1/2": [40, 40, 70, 70, 82, 82, 123, 123, 127, 127, 137, 137, 147, 147, 195, 195, 206, 206, 223, 223, 244, 244, 254, 254, 291, 291, 298, 298, 320, 320, 341, 341, 378, 378, 400, 400, 428, 428, 433, 433, 464, 464, 470, 470, 507, 507, 520, 520, 534, 534, 539, 539, 564, 564, 593, 593, 715, 715, 767, 767]}, "(0, 0, ζ)": {"ζ = 0": [-132, 0, 0, 0, 48, 78, 98, 112, 118, 127, 136, 165, 168, 170, 195, 201, 202, 211, 224, 231, 249, 257, 258, 268, 283, 289, 298, 307, 307, 313, 329, 372, 373, 385, 387, 391, 411, 415, 426, 447, 466, 470, 470, 484, 484, 507, 507, 520, 521, 540, 547, 551, 554, 564, 586, 600, 719, 748, 765, 769], "ζ = 1/4*": [-103, 50, 54, 75, 87, 89, 95, 98, 118, 123, 135, 150, 157, 178, 180, 186, 193, 195, 230, 236, 245, 261, 264, 274, 289, 294, 296, 309, 322, 327, 329, 354, 371, 375, 397, 407, 409, 414, 432, 434, 460, 465, 468, 478, 483, 503, 516, 527, 529, 547, 551, 556, 560, 563, 574, 588, 724, 749, 762, 764], "ζ = 1/2": [32, 32, 81, 81, 88, 88, 90, 90, 129, 129, 141, 141, 162, 162, 181, 181, 191, 191, 228, 228, 256, 256, 272, 272, 295, 295, 302, 302, 325, 325, 353, 353, 361, 361, 410, 410, 411, 411, 445, 445, 446, 446, 458, 458, 512, 512, 529, 529, 540, 540, 555, 555, 559, 559, 569, 569, 745, 745, 754, 754]}}, "density_of_states": {"bin_width_cm-1": 40, "percent_of_modes": [1, 3, 9, 9, 6, 4, 7, 6, 8, 5, 6, 8, 6, 9, 5, 0, 0, 0, 5, 1], "percent_imaginary": 1.2}, "mean_frequency_cm-1": null, "zero_point_energy_meV_per_atom": null, "vibrational_entropy_J_per_K_mol_atoms": null, "isochoric_heat_capacity_J_per_K_mol_atoms": null}, "ground_state": {"method": "r²SCAN", "program": "our DFT code", "energy_above_hull_meV_per_atom": 108, "magnetic_order": "none"}, "notes_on_the_results": {"notes": ["There are imaginary modes at 3 of the 8 wavevectors that were calculated. The lowest calculated mode is 132i cm⁻¹ at Γ. It has 76% of its kinetic energy on O and 18% on Mg. O moves furthest. So the crystal would distort at 0 K, unless zero-point motion prevents it. Heat can make such a structure stable, which harmonic phonons can't show.", "The optical frequencies at Γ are without the shift of the longitudinal modes, which takes none above the highest.", "The sums over the modes don't count as values, since they need every mode to be real. With every imaginary mode, which is 1.2% of all, taken as a real one of the same size, the sums over the zone give a mean frequency of 348 cm⁻¹, a zero-point energy of 64.8 meV per atom, and at 298 K an entropy of 20.3 and a heat capacity of 19.3 J/(K·mol of atoms). The lowest gap in the spectrum runs from 600 to 711 cm⁻¹.", "The remaining notes are on the crystal's structure and ground state.", "Another structure of this formula, one from Alexandria in space group R3c, lies 76 meV per atom below the crystal."]}, "run_times": {"this_property": ["Our DFT code, r²SCAN single point, 21 runs (20 atoms, 64 k-points): 16 to 39 s each on 4 vCPUs (AMD EPYC), summing to 10 min.", "Our DFT code, r²SCAN single point, 60 runs (40 atoms, 32 k-points): 14 to 28 s each on 16 vCPUs, summing to 20 min.", "Our DFT code, r²SCAN DFPT permittivity and Born charges with their ground state (20 atoms, 36 k-points, further k-points of its own for the field's response): 17 s on 16 vCPUs (AMD EPYC).", "phonopy, phonon spectrum and thermal properties from given force constants (20 atoms): 6 s on 4 vCPUs (AMD EPYC).", "phonopy, phonon density of states from given force constants (20 atoms): 3 s on 4 vCPUs (AMD EPYC).", "phonopy, phonon dispersion from given force constants (20 atoms): 2 s on 4 vCPUs (AMD EPYC).", "Together these used 6.2 vCPU-hours."]}}